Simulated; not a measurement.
{"material": "A free film of polar orthorhombic (Pca2₁) Hf0.5Zr0.5O2 with (101) faces, 10 layers of cations thick, at its crystal's own lattice, bare", "series": ["A free film of polar orthorhombic (Pca2₁) Hf0.5Zr0.5O2 with (101) faces, at its crystal's own lattice, bare. What changes is the thickness.", "A free film of a compound in the phase polar orthorhombic (Pca2₁) with (101) faces, 10 layers of cations thick, at its crystal's own lattice, bare. What changes is the compound.", "A free film of Hf0.5Zr0.5O2 with faces that come from the fluorite cube's {110}, 10 layers of cations thick, at its crystal's own lattice, bare. What changes is the phase and its face."], "method": "Plane-wave PAW DFT in VASP 6.6.1, with static nuclei and a 600 eV cutoff, on a neutral periodic film of Zr10Hf10O40 with 14 Å of vacuum and a dipole correction. It was cut from the crystal's r²SCAN+rVV10 structure (indexed on a cell of 5.248, 5.039 and 5.061 Å at 90.0°, 90.2° and 90.0°), with a face of 5.039 × 7.304 Å at 90.0°. Hf and Zr fill alternate planes, which cross the film. Energies are on a 2×1 k-mesh that is shifted off Γ. Levels are on a 2×2 one with Γ, which can miss a band's edge, and so are HSE06's energies, as differences from r²SCAN+rVV10's. One-shot HSE06 is HSE06's energy and levels on r²SCAN+rVV10's orbitals, without self-consistency. There is no vibrational energy, substrate or electrode. The learned potential PET-MAD, with an electrostatic term of ours, relaxed 474 arrangements of a face on 1 cut between the layers of cations, with the inside held, and then 22 whole films. It also relaxed 11 starts made from the forms that like films take at another thickness or strain, in a smaller cell or in a like compound, or from its own with Hf and Zr exchanged. With steps from PET-MAD, r²SCAN+rVV10 relaxed 4 structures, and this is the lowest that keeps the phase. The others ended +0.14, +0.17 and -1.21 eV from it. No larger cell was searched, and no other phase unless this film or a like one fell into it. Every atom was free, with no symmetry. The other functionals' values are single points on that structure and on its crystal's. By our own marks, a film keeps its phase if at most a twentieth of its middle layers' bonds break, as few are new, and as vectors they lie within 0.35 Å of the crystal's on average. A bond that moves by over 1.2 Å counts as broken.", "known_errors": ["r²SCAN+rVV10's bare surface energies, as means over Wulff shapes, against 17 measured on oxides, nearly all by calorimetry on powders: 28% off on average (our mark is 25%), and 7 are too large in size; the changes between them are 79% off (mark 50%), and 37 of 49 go the right way. This missed our marks. The measurements disagree too: monoclinic ZrO2 has 3.45 J/m² by its heat of solution (Radha et al., 2009), and 1.93 by that of adsorbing water (Drazin and Castro, 2015).", "r²SCAN+rVV10's shifts of the outer atoms, against 18 from diffraction on TiO2, Al2O3, MgO and ZnO: 64% off on average (our mark is 40%), and 12 are too large in size; 16 of 18 have the right sign. This missed our marks.", "The crystals' ionisation energies in HSE06, one-shot or self-consistent, against 9 from photoemission on oxides and GaN: 7% off on average (our mark is 10%), and 3 are too large in size; the changes between them are 71% off (mark 50%), and 24 of 27 go the right way. This missed our marks.", "A search with twice the effort, from another seed, found a lower form, by over 0.02 J/m², in 0 of 40 bare films that keep their phase. The largest gain was 0.00 J/m², or 0% of their mean surface energy.", "The records give the forms so found, but a film with no such start may have missed as much.", "In PBEsol, Quantum ESPRESSO's energies for each area differ from VASP's by 1.1% on average, in 82 of our bare films.", "On average over the 306 of our bare Hf0.5Zr0.5O2 films that had both, one-shot HSE06 differs from self-consistent HSE06 by 0.2% in the energy for each area, +0.05 eV (+0.6%) in the ionisation energy and +0.13 eV (+2.4%) in the gap."], "doubts": ["Some of these results are doubtful; see the notes after them."], "thickness_at_the_crystal's_density_nm": 1.82, "r²SCAN+rVV10_phase": "Of the 81 bonds that its middle has as cut, it has broken 1, and it has made 0 new. As vectors they lie 0.19 Å from the crystal's. The coordination there is 6.5. So it keeps its phase. It is only metastable, as another film that was found lies 1.21 eV a cell (61 meV per cation) lower in r²SCAN+rVV10, at the same lattice. Of the 81 bonds that that one's middle has as cut, it has broken 21, and it has made 8 new. As vectors they lie 0.73 Å from the crystal's. The coordination there is 6.8. So it has left its phase, as it was cut. Of the compound's crystals that we calculated, each turned and strained to fit, the nearest to its middle is polar orthorhombic (Pca2₁), with the atoms a root-mean-square 0.05 Å off, and the next is non-polar orthorhombic (Pbcn), at 0.40 Å. So it may be the same phase turned or shifted.", "energies": {"about": "The film's energy over that of its crystal, for the area of its two faces, so it's their mean.", "excess_energy_J_per_m2": {"r²SCAN+rVV10": 2.268, "r²SCAN": 2.006, "PBEsol": 1.889, "LDA": 2.117, "one-shot HSE06": 1.851, "spread_as_percent_of_the_main_value": 18}, "the_compound's_usual_phase": "monoclinic (P2₁/c)", "the_film's_energy_over_that_phase's_crystal_meV_per_cation": {"r²SCAN+rVV10": 559.6, "r²SCAN": 515.3, "PBEsol": 489.1, "LDA": 529.7, "one-shot HSE06": 491.4}, "its_own_crystal's_part_of_that_meV_per_cation": {"r²SCAN+rVV10": 38.7, "r²SCAN": 54.6, "PBEsol": 55.2, "LDA": 43.3, "one-shot HSE06": 66.1}}, "r²SCAN+rVV10_stress": {"about": "The film's stress beyond its crystal's, as the mean of its two faces. It's positive where a face would shrink, and x is along the cell's first axis.", "excess_stress_N_per_m": {"xx": -3.67, "yy": 1.42, "xy": -0.24}}, "r²SCAN+rVV10_polarisation": {"the_crystal's_bound_charge_by_formal_charges": "0.87 e on each face of the cell (38 μC/cm²), positive on the bottom", "cations'_mean_shift_against_the_anions_along_x_y_and_the_normal_A": {"in_the_crystal": [0.0, -0.211, -0.197], "in_the_film's_middle": [-0.011, -0.169, -0.071]}, "about_that_shift": "The film's is the crystal's, plus the mean change in each middle cation's offset from the centre of the 8 anions that are its nearest in the unstrained crystal.", "that_shift_in_the_middle_along_the_crystal's_as_percent_of_it": 60}, "levels_eV": {"the_top's_vacuum_over_the_bottom's": {"r²SCAN+rVV10": 2.77, "r²SCAN": 2.77, "PBEsol": 2.54, "LDA": 2.54}, "about_the_edges": "Against the vacuum beside each face. The film's own edges are its last filled and first empty levels, wherever in the film they lie. The crystal's edges are those of the bulk, placed by the mean potential at the middle layers' cations, so they leave out surface states and confinement.", "the_film's_own_edges": {"r²SCAN+rVV10": {"top": {"ionisation_energy": 6.71, "electron_affinity": 4.59}, "bottom": {"ionisation_energy": 3.94, "electron_affinity": 1.83}, "gap": 2.11}, "one-shot HSE06": {"top": {"ionisation_energy": 7.47, "electron_affinity": 4.21}, "bottom": {"ionisation_energy": 4.71, "electron_affinity": 1.45}, "gap": 3.26}}, "the_crystal's_edges": {"r²SCAN+rVV10": {"top": {"ionisation_energy": 8.01, "electron_affinity": 3.51}, "bottom": {"ionisation_energy": 5.25, "electron_affinity": 0.75}, "gap": 4.5}, "one-shot HSE06": {"top": {"ionisation_energy": 8.76, "electron_affinity": 3.04}, "bottom": {"ionisation_energy": 6.0, "electron_affinity": 0.27}, "gap": 5.72}}}, "r²SCAN+rVV10_structure": {"about": "Coordinations are Hoppe's effective ones, with their weighted bond lengths. An anion's charge is Bader's, with its hydrogens'. A face's anions are those down to 1.2 Å under its outer layer of cations.", "space_group_within_0.05_A": "P1", "its_cut_leaves_two_like_faces": false, "the_crystal": {"coordination": 6.8, "bond_A": 2.139, "bader_charge_e": 2.67, "anions": ["4 O on 3 cations at 2.11 Å, -1.33 e", "4 O on 4 cations at 2.18 Å, -1.34 e"]}, "layers_of_cations_from_the_top": {"coordination": [4.8, 6.1, 6.4, 6.4, 6.5, 6.6, 6.6, 6.6, 6.6, 5.2], "bond_A": [2.06, 2.107, 2.131, 2.123, 2.126, 2.13, 2.126, 2.135, 2.128, 2.064], "bader_charge_e": [2.59, 2.65, 2.68, 2.67, 2.67, 2.67, 2.67, 2.67, 2.65, 2.57]}, "spacings_between_them_A": [1.606, 1.935, 1.872, 1.822, 1.834, 1.852, 1.716, 2.06, 1.347], "their_changes_from_the_crystal's_percent": [-11.7, 6.4, 3.0, 0.2, 0.8, 1.9, -5.7, 13.3, -25.9], "each_face's_anions_and_any_foreign_ones_inside": {"top": ["2 O on 2 cations at 1.99 Å, -1.24 e", "3 O on 3 cations at 2.14 Å, -1.31 e"], "bottom": ["1 O on 2 cations at 2.01 Å, -1.25 e", "3 O on 3 cations at 2.14 Å, -1.32 e"]}, "cell_A": [[5.039, 0.0, 0.0], [0.0, 7.304, 0.0], [0.0, 0.0, 31.5]], "fractional_positions": {"O": "0.8605 0.4639 0.7778; 0.5261 0.9384 0.7567; 0.0198 0.0697 0.7515; 0.4324 0.4857 0.7427; 0.0214 0.7089 0.7119; 0.4479 0.2023 0.6931; 0.9151 0.3311 0.6915; 0.5060 0.7418 0.6876; 0.9576 0.9795 0.6568; 0.5289 0.4672 0.6354; 0.0525 0.5829 0.6289; 0.4948 0.0003 0.6257; 0.0540 0.2355 0.5969; 0.4777 0.7264 0.5772; 0.9474 0.8453 0.5718; 0.5313 0.2621 0.5703; 0.9569 0.4947 0.5366; 0.5327 0.9880 0.5186; 0.4749 0.5192 0.5128; 0.0612 0.1049 0.5124; 0.0534 0.7575 0.4790; 0.4747 0.2481 0.4605; 0.5373 0.7759 0.4549; 0.9449 0.3627 0.4544; 0.9747 0.0121 0.4161; 0.5335 0.5068 0.4025; 0.4812 0.0320 0.3986; 0.0634 0.6232 0.3968; 0.0534 0.2824 0.3643; 0.4650 0.7665 0.3451; 0.5381 0.2849 0.3399; 0.9373 0.8700 0.3369; 0.9825 0.5345 0.2973; 0.5168 0.0231 0.2876; 0.4798 0.5368 0.2859; 0.0394 0.1331 0.2846; 0.9853 0.8101 0.2404; 0.4162 0.2751 0.2286; 0.4685 0.7854 0.2277; 0.9065 0.3969 0.2222", "Zr": "0.7242 0.2459 0.7481; 0.2545 0.4846 0.6868; 0.7386 0.7573 0.6330; 0.2693 0.0102 0.5730; 0.7389 0.2691 0.5145; 0.2647 0.5287 0.4570; 0.7395 0.7837 0.3978; 0.2428 0.0453 0.3457; 0.7176 0.2982 0.2756; 0.1998 0.5552 0.2387", "Hf": "0.6999 0.6900 0.7480; 0.2416 0.9632 0.7073; 0.7367 0.2164 0.6383; 0.2686 0.4800 0.5794; 0.7402 0.7379 0.5222; 0.2718 0.9952 0.4633; 0.7345 0.2555 0.4048; 0.2789 0.5084 0.3480; 0.7141 0.7705 0.2874; 0.2642 0.0219 0.2387"}}, "notes_on_the_results": {"doubts": ["By formal charges, the crystal's polarisation and any moved ions leave over 11 μC/cm² on each face. So its energy and stress include those of the field and the changed polarisation throughout it, and aren't its faces' own.", "Any faces with which it leaves its phase are passed over, so its faces needn't be those that it has at other thicknesses.", "No barrier towards the lower film was calculated, so this one may only rest on a shoulder on the way there."]}, "run_times": ["a crystal's r²SCAN+rVV10 relaxation in VASP, with steps from PET-MAD, 5 runs (12 to 24 atoms): 246 to 776 s each on 16 vCPUs (AMD EPYC, Intel Xeon).", "a search of the faces with the learned potential PET-MAD, 2 runs (60 atoms): 216 to 368 s each on 16 vCPUs (AMD EPYC).", "a film's r²SCAN+rVV10 relaxation in VASP, with steps from PET-MAD, 4 runs (60 atoms): 724 to 1,154 s each on 16 vCPUs (AMD EPYC, Intel Xeon).", "relaxations with the learned potential PET-MAD, 2 runs (60 atoms): 53 to 129 s each on 8 vCPUs (AMD EPYC).", "a film's single points in VASP, in r²SCAN+rVV10, r²SCAN, PBEsol and the LDA, with Bader's charges by critic2 (60 atoms): 995 s on 16 vCPUs (AMD EPYC).", "a film's one-shot HSE06 single point in VASP, after one in r²SCAN+rVV10 (60 atoms): 1,233 s on 16 vCPUs (AMD EPYC).", "a crystal's single points in VASP, in r²SCAN+rVV10, r²SCAN, PBEsol and the LDA, with Bader's charges by critic2 (12 atoms): 143 s on 8 vCPUs (Intel Xeon).", "a crystal's one-shot HSE06 single point in VASP, after one in r²SCAN+rVV10, 3 runs (12 atoms): 174 to 288 s each on 8 vCPUs (AMD EPYC).", "a crystal's single points in VASP, in r²SCAN+rVV10, r²SCAN, PBEsol and the LDA, with Bader's charges by critic2, 2 runs (12 atoms): 169 to 322 s each on 16 vCPUs (AMD EPYC)."]}